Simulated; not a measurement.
{"formula": "Ca2MnTa2O8", "space_group": "C2/c", "property": "lattice thermal conductivity", "of": {"temperature_K": 600}, "method": {"name": "the phonons' Boltzmann equation with three-phonon, four-phonon and isotope scattering but none by spins, and wave-like tunnelling between branches, on forces from r²SCAN+U", "program": "The DFT code, phono3py 4.13 and FourPhonon 1.3, with our own scripts for the force constants", "known_error": "In our tests near 300 K, some in PBEsol, crystals that were too anharmonic for this method or had imaginary modes came out at 0.3 to 4 times the measured value."}, "notes": ["The crystal is taken as perfectly ordered, and any mixing of its elements on one kind of site, as in a solid solution, would usually lower the conductivity, and greatly if their masses differ widely.", "Wavevectors q are in the reciprocal axes of the conventional cell.", "The values leave out spin–orbit coupling.", "The remaining notes are on the crystal's structure and ground state.", "In our tests on oxides of divalent Mn or Ni, the gap in r²SCAN with a U was mostly too narrow, by up to 1.8 eV.", "r²SCAN+U can choose the wrong magnetic order, or give one to a crystal that really has none."], "caution": "Some of these results are doubtful; see the notes after them.", "values": {"conductivity_W_per_m_K": null}, "structure": {"cell": {"a": 18.979, "b": 6.353, "c": 5.442, "beta": 91.67}, "sites": [["Ca", "8f", 0.2093, 0.1742, 0.2446], ["Mn", "4e", 0, 0.1422, 0.25], ["Ta", "8f", 0.1136, 0.3528, 0.7529], ["O", "8f", 0.0586, 0.1519, 0.5898], ["O", "8f", 0.0717, 0.3785, 0.0847], ["O", "8f", 0.1829, 0.438, 0.4954], ["O", "8f", 0.1856, 0.155, 0.8429]], "relaxed_in": "r²SCAN+U (U = 1.7 eV on Mn)", "starting_structure": "a calculated one from the Materials Project"}, "ground_state": {"method": "r²SCAN+U", "program": "dft", "energy_above_hull_meV_per_atom": 78, "magnetic_order": "antiferromagnetic"}, "notes_on_the_results": {"notes": ["The conductivity isn't settled, since at 600 K the calculated widths of its phonons are on average 8.5% of their frequencies, and we trust this perturbation theory only up to 8%. The fitted force constants give no imaginary phonon.", "The solution itself came to 1.57 W/(m K), as a mean over directions. That and the figures below may be far off, and count as no values. In our tests, crystals that were too anharmonic mostly came out at 0.4 to 0.9 times their measured conductivities, but CuI at 4 times. The force constants were fitted to the forces in 36 randomly displaced supercells, with Born charges found by perturbation theory with PBEsol+U, on the crystal as relaxed in that, with a U of 3.9 eV on Mn.", "By direction, the solution came to 1.44 W/(m K) along a, 1.30 along b and 1.96 along c.", "The forces are those of the antiferromagnetic state that was calculated, at 0 K. Its spins then have less symmetry than the crystal, so the fit averages the force constants over their domains, and misses the harmonic forces by 0.4%. Heat that the spins carry is left out, and so is their scattering of phonons. That scattering would lower the lattice's part, above all where the spins are disordered. In our test at 300 K, MnF₂, MnO and MnTe, and NiO and Fe₂O₃ with a U, came out at 0.7 to 1.4 times their measured conductivities, but Cr₂O₃ at 3.4 times.", "The heat capacity is 3.05 MJ/(m³ K). In displacements as large as classical thermal motion's, the cubic forces are 21% of the harmonic ones. The strongest bonds set that figure, which says little of a loosely held atom. Over all the modes, most of which carry little heat, the phonons' widths are on average 8.5% of their frequencies. Four-phonon collisions make 15% of the scattering of those that carry the heat.", "Half of the heat is carried by phonons below 62 cm⁻¹, and nine tenths below 562, in a spectrum that reaches 815. Half is carried by free paths of over 2.7 nm, in modes that hold 1.0% of the heat capacity. Half is carried by phonons that are faster than 2.5 km/s, and half by those that live longer than 1.2 ps. These medians follow whichever modes still carry the heat, so more scattering can raise them.", "By frequency, in steps of 100 cm⁻¹ from zero, the shares of the heat are 62, 8, 10, 4, 3, 4 and 5%, with 3% above 700. By branch, counted from the lowest at each wavevector, the first 6 carry 14, 19, 18, 6, 2 and 1%, and the other 72 together 39%.", "These are the 8 modes with the largest shares of the heat on this mesh of 210 wavevectors, each with its number of equivalent wavevectors, its frequency, speed and lifetime, and their joint share: branch 3 at q = (0, 0, 1/7), ×2, 54 cm⁻¹, 5.9 km/s, 5.9 ps, 6.8%; branch 3 at q = (1/3, 0, 0), ×2, 30 cm⁻¹, 5.1 km/s, 8.1 ps, 3.8%; branch 3 at q = (1/3, 0, −1/7), ×2, 52 cm⁻¹, 5.1 km/s, 4.6 ps, 3.3%; branch 2 at q = (1/3, 0, 0), ×2, 16 cm⁻¹, 2.7 km/s, 19 ps, 2.5%; branch 2 at q = (1/3, 0, 1/7), ×2, 32 cm⁻¹, 2.8 km/s, 12 ps, 2.3%; branch 1 at q = (0, 0, 1/7), ×2, 24 cm⁻¹, 2.7 km/s, 9.1 ps, 2.1%; branch 2 at q = (1/3, 1/5, 0), ×4, 36 cm⁻¹, 2.8 km/s, 3.9 ps, 1.9%; branch 4 at q = (1/3, 0, 1/7), ×2, 65 cm⁻¹, 5.5 km/s, 2.3 ps, 1.8%. The modes nearest Γ also stand for the longer waves that the mesh misses, so their shares, and those of the lowest frequencies, depend on the mesh. The four-phonon rates are sampled at random, so the lifetime and share of a mode that is scattered mostly that way can be far off.", "It would be 9% higher without four-phonon scattering, the same with one isotope of each element, and the same by relaxation times, which treat every collision as resisting the flow. Tunnelling between modes gives 55% of it, or 0.86 W/(m K), which is left out of the shares of the heat above. Our own correction for the longest sound waves, which phono3py's mesh samples poorly, gives 6% of the conductivity. In grains of 100 nm, whose walls scatter every phonon, it is 1.50 W/(m K), or 96% as much. That includes 0.86 W/(m K) of tunnelling, which was calculated again with the walls' scattering added to the modes' widths. Of the heat in those grains, tunnelling aside, half is carried below 71 cm⁻¹ and nine tenths below 580, and the lowest three branches carry 46%. With tunnelling, the conductivity within such a grain is 1.38 W/(m K) along a, 1.28 along b and 1.85 along c. Tunnelling isn't calculated again for the mean values without four-phonon scattering and with one isotope of each element, but is held at 0.86 W/(m K).", "By the fitted force constants, the lowest optical mode at Γ is 57 cm⁻¹, with 56% of its kinetic energy on Ta, 24% on Ca and 18% on O; and the lowest mode of the waves that double the cell, at the zone-boundary point q = (1, 0, 0), is 37 cm⁻¹, moving the atoms mostly along b, with 54% of its kinetic energy on Ta, 23% on O and 20% on Ca. Under 40 cm⁻¹ the fit can be off by tens of cm⁻¹, and can hide a weak instability. A mode can be low because its atoms are heavy, so these shares needn't show which atom is held most loosely.", "At 600 K its phonons are strongly damped. Heat then also shifts their frequencies, which is left out, and can change the value by a third or more.", "A separate calculation of its harmonic spectrum, by frozen waves, found no imaginary mode at its own wavevectors."]}, "run_times": {"this_property": ["Drawing of randomly displaced supercells: 4 s on 4 vCPUs (Intel Xeon).", "r²SCAN+U single point, 40 runs (spin-polarised): from 37 s (156 atoms, 2 k-points) to 5.1 min (260 atoms, 4 k-points) on 16 vCPUs (Intel Xeon), summing to 73 min.", "PBEsol+U single point, 2 runs (52 atoms, spin-polarised): 24 s (16 k-points) and 43 s (72 k-points) on 16 vCPUs (Intel Xeon).", "PBEsol+U relaxation (52 atoms, 16 k-points, spin-polarised, 7 steps): 69 s on 16 vCPUs (Intel Xeon).", "PBEsol+U single point with band energies, 2 runs (52 atoms, 72 k-points, spin-polarised): 2.4 min (bands at 45 k-points) and 4.7 min (bands at 82 k-points) on 16 vCPUs (Intel Xeon).", "PBEsol+U DFPT permittivity and Born charges with their ground state (52 atoms, 16 k-points, further k-points of its own for the field's response, spin-polarised): 2.5 min on 16 vCPUs (Intel Xeon).", "phono3py and FourPhonon, phonon Boltzmann transport with three-phonon scattering and randomly sampled four-phonon processes, after a fit of force constants to given forces (26 atoms, 210 three-phonon q-points): 6.1 min on 16 vCPUs (AMD EPYC).", "Together these used 24 vCPU-hours."]}}